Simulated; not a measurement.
{"formula": "Be5Te3Se2", "space_group": "I-4m2", "property": "point defect", "of": {"defect": "N on Se's site"}, "method": {"name": "r²SCAN supercell at one k-point, searched from several starting structures in PBEsol, corrected for its size, and set against HSE06's band edges", "program": "VASP 6.6.1, with our DFT code for the band edges and the permittivity, and pydefect 0.10.1 for the correction", "known_error": "Twenty-four acceptors' levels were 0.26 eV from measured ones on average, and mostly too deep; formation energies were 0.5 eV off for Schottky and Frenkel pairs, nearly all in halides, and a like calculation of neutral oxygen vacancies was 0.8 eV off."}, "notes": ["Charges from +1 to −1 were calculated, in a supercell of 90 atoms whose images lie 11.6 Å apart. There, at one mean-value k-point, away from Γ, VASP relaxed nine defect structures with PBEsol, and then, with r²SCAN, the best at each charge that the defect held. A relaxation stops, often at its first step in the second functional, once it is predicted to gain under 4 meV more in the first or 8 meV in the second, and that gain is counted. One that runs out of steps may have up to 50 meV left. The size correction (after Kumagai and Oba) uses a static permittivity of 8.0 to 8.2 by axis.", "N₂ is taken as no richer than at 1000 K and 1 bar, and all else is at 0 K.", "The remaining notes are on the crystal's structure and ground state.", "The gap in r²SCAN is typically 20 to 30% too narrow, by our tests.", "With spin–orbit coupling a gap in r²SCAN is usually too narrow, so it needn't be nearer the real one than the gap without."], "caution": "Some of these results are doubtful; see the notes after them.", "values": {"host_band_gap_eV": 2.66, "stable_charges": [0, -1], "transition_levels": [{"charges": "0/-1", "above_valence_band_eV": 0.11, "below_conduction_band_eV": 2.55, "kind": "shallow acceptor"}], "formation_energy_with_fermi_level_at_valence_band_top_eV": {"0": 2.61, "-1": 2.72}, "formation_energy_with_fermi_level_in_mid_gap_eV": 1.39, "growth_for_these_energies": {"favours_the_defect": "most", "chemical_potentials_from_elements_at_0_K_eV": {"N": -1.65, "Se": -0.95}, "in_equilibrium_with": ["the phases into which the crystal would decompose, in its place", "elemental Te", "solid BeSe from the Materials Project", "solid BeTe from the Materials Project", "solid Be₃N₂ from the Materials Project"]}}, "structure": {"cell": {"a": 3.871, "c": 27.197}, "sites": [["Be", "2a", 0, 0, 0], ["Be", "4e", 0, 0, 0.1968], ["Be", "4e", 0, 0, 0.4098], ["Te", "2c", 0, 0.5, 0.25], ["Te", "4f", 0, 0.5, 0.6437], ["Se", "4f", 0, 0.5, 0.0451]], "relaxed_in": "r²SCAN", "starting_structure": "a calculated one, made by putting other elements into a structure from the Materials Project or the Crystallography Open Database and relaxing it with the learned potential PET-OMat"}, "ground_state": {"method": "r²SCAN", "program": "our DFT code", "energy_above_hull_meV_per_atom": 34, "magnetic_order": "none"}, "notes_on_the_results": {"notes": ["Aligned by the mean electrostatic potential, HSE06's valence-band top lies 0.30 eV below r²SCAN's, and its conduction-band bottom 0.03 eV above r²SCAN's, whose gap is 2.33 eV with the supercell's settings. These values leave out spin–orbit coupling, which narrows the ground state's gap by 0.27 eV. Unless it is said below, a deep level stays put while those edges move, so its depth changes by that edge's shift.", "The level (0/−1) is shallow: no deeper state of its hole was found by a search that began in PBEsol, and a hydrogen-like model with a calculated band mass of 0.53 free-electron masses binds it by roughly 0.11 eV.", "At a charge of −1, it has 4 Be at 1.71 Å, where Se had 4 Be at 2.29 Å.", "These energies put the crystal 34 meV per atom above its competing phases of other formulas, so it is taken as level with them, which narrows the chemical potentials' range or fixes them.", "With the Fermi level at the valence-band top, the formation energy is 4.20 eV at a charge of +1. By these runs that charge is never stable, and in a larger cell the defect may not keep it.", "Only the nearest neighbours are listed, so longer bonds may be left out. HSE06 often makes so wide a gap too narrow, by a few tenths of an eV or, in the widest, by over 2 eV, so levels may lie further from one edge or both than is given, and one just inside the true gap may be missed. The edges' error also passes into the formation energies of charged states, and of those with a shallow or localised carrier."]}, "run_times": {"this_property": ["Our DFT code, r²SCAN single point (10 atoms, 49 k-points): 9 s on 4 vCPUs (AMD EPYC).", "Our DFT code, HSE06 single point with band energies (10 atoms, 49 k-points, bands at 3 k-points): 67 s on 16 vCPUs (AMD EPYC).", "Our DFT code, r²SCAN single point with band energies (10 atoms, 144 k-points, bands at 4 k-points): 11 s on 4 vCPUs (AMD EPYC).", "Our DFT code, r²SCAN DFPT Γ-point phonons, permittivity and Born charges with their ground state (10 atoms, 81 k-points, further k-points of its own for the field's response): 34 s on 16 vCPUs (AMD EPYC).", "pydefect, finite-size charge corrections, 8 runs: 2 to 3 s each on 4 vCPUs (AMD EPYC), summing to 21 s.", "Its runs, timed or not, include those on the perfect crystal, and any on an element, but not those behind its hull of competing phases."]}}